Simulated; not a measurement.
{"formula": "TaPt3", "space_group": "P2_1/m", "property": "relaxed structure and ground state", "method": {"name": "r²SCAN", "program": "dft", "spin_orbit_shift_from": {"band gap": "r²SCAN+SOC", "formation energy": "r²SCAN+SOC"}, "in_general": "The crystal is relaxed with density functional theory in a plane-wave PAW code, using r²SCAN, a meta-GGA functional, with spin. DFT starts from a learned potential's guess (PET-MAD or PET-OMat) where that lies near the starting structure, and from the starting structure too where the guess goes far. A few collinear magnetic orders are tried wherever a moment survives, and the relaxation keeps the starting symmetry unless such an order lowers it. All this is at 0 K, for perfectly ordered crystals, without zero-point energy, spin–orbit coupling, a Hubbard U or long-range dispersion forces."}, "values": {"volume_Å3_per_atom": 15.6, "density_g_per_cm3": 20.4, "formation_energy_eV_per_atom": -0.769, "cohesive_energy_eV_per_atom": 7.02, "band_gap_eV": 0.0, "formation_energy_with_spin_orbit_eV_per_atom": -0.75, "band_gap_with_spin_orbit_eV": 0.0, "magnetic_order": "none"}, "structure": {"cell": {"a": 4.893, "b": 5.564, "c": 9.324, "beta": 100.59}, "sites": [["Ta", "2e", 0.1213, 0.25, 0.3777], ["Ta", "2e", 0.2873, 0.25, 0.8727], ["Pt", "2e", 0.7077, 0.25, 0.1283], ["Pt", "2e", 0.8925, 0.25, 0.6243], ["Pt", "4f", 0.2088, 0.0014, 0.1227], ["Pt", "4f", 0.38, -0.0013, 0.6258]], "relaxed_in": "r²SCAN", "starting_structure": "a measured one from the Crystallography Open Database", "before_relaxation": {"space_group": "P2_1/m", "cell": {"a": 4.869, "b": 5.537, "c": 9.267, "beta": 100.59}, "sites": [["Ta", "2e", 0.125, 0.25, 0.375], ["Ta", "2e", 0.2917, 0.25, 0.875], ["Pt", "2e", 0.7083, 0.25, 0.125], ["Pt", "2e", 0.875, 0.25, 0.625], ["Pt", "4f", 0.2083, 0, 0.125], ["Pt", "4f", 0.375, 0, 0.625]]}}, "measured": ["Measured at an unlisted temperature: a = 4.869 Å, b = 5.537 Å, c = 9.267 Å and β = 100.59° (Transactions of the Metallurgical Society of AIME 233, 855, 1965; COD 1523695). The relaxed volume is 1.6% larger. In the measured cell, the relaxed fractional coordinates put every atom within 0.09 Å of its measured place."], "notes_on_the_results": {"notes": ["Relaxed TaPt₃: space group P2_1/m, 16 atoms in the primitive cell, 15.60 Å³ per atom, 20.40 g/cm³", "Neighbours: Ta1 has 12 Pt at 2.74 to 2.85 Å [anticuboctahedron]. Ta2 has 12 Pt at 2.73 to 2.85 Å [cuboctahedron]. Pt1 has 8 Pt (2 at 2.78, 2 at 2.80 and 4 at 2.82 Å) and 4 Ta (2 at 2.78, 1 at 2.79 and 1 at 2.85 Å) [cuboctahedron]. Pt2 has 4 Ta (1 at 2.73, 1 at 2.74 and 2 at 2.78 Å) and 8 Pt at 2.76 to 2.87 Å [anticuboctahedron]. Pt3 has 8 Pt at 2.77 to 2.86 Å and 4 Ta at 2.80 to 2.85 Å [cuboctahedron]. Pt4 has 8 Pt at 2.76 to 2.87 Å and 4 Ta (2 at 2.80 and 2 at 2.81 Å) [anticuboctahedron]. The shortest Ta–Ta distance is 3.92 Å.", "Formation energy: −0.769 eV per atom, from bcc Ta (space group Im-3m) and fcc Pt (space group Fm-3m).", "Cohesive energy: 7.02 eV per atom, from free atoms. The elements' own are Ta 7.96, Pt 5.68. The calculated values leave out spin–orbit coupling, which lowers the cohesive energy of this crystal by 0.53 eV per atom, to 6.49. That estimate combines the change in its formation energy with those in the elements' own cohesive energies.", "Magnetism: no moments. No lower state came from starting with parallel spins.", "Band gap (r²SCAN): none, so it is a metal. The density of states at the Fermi level, averaged over about 0.1 eV, is 0.32 per eV per atom.", "In r²SCAN it is a metal with spin–orbit coupling and without it. The coupling lowers the density of states at the Fermi level by 0.01 per eV per atom, to 0.31.", "In r²SCAN the coupling raises the formation energy by 0.019 eV per atom, to −0.750."]}, "run_times": {"this_calculation": ["The learned potential PET-MAD, first guess at the structure, which DFT may not use (16 atoms): 11 s on 4 vCPUs (AMD EPYC).", "r²SCAN single point, 5 runs (16 atoms): from 25 s (36 k-points, spin-polarised) to 59 s (405 k-points) on 4 vCPUs, summing to 3.4 min.", "r²SCAN relaxation (16 atoms, 168 k-points, 5 steps): 72 s on 4 vCPUs (Intel Xeon 6975P-C).", "r²SCAN relaxation (16 atoms, 405 k-points, 5 steps): 4 s on one H100 GPU.", "r²SCAN single point with band energies (16 atoms, 192 k-points, bands at 261 k-points): 20 s on 16 vCPUs (AMD EPYC).", "r²SCAN single point with density of states (16 atoms, 72 k-points, 576-point k-mesh for the density of states): 35 s on 4 vCPUs (AMD EPYC 9R45).", "r²SCAN+SOC single point with density of states (16 atoms, 72 k-points, 576-point k-mesh for the density of states): 70 s on 16 vCPUs (AMD EPYC).", "Together these used 45 vCPU-minutes and 4 s of an H100."]}}